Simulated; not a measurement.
{"material": "amorphous Al₀.₉Si₀.₁O₁.₅₅ on InSb", "family": "amorphous insulators on silicon, germanium and other cubic channels", "design": {"channel": "InSb", "host": "Al", "guest": "Si", "share": 0.1, "nitrogen": 0}, "what": "one cell of amorphous Al₀.₉Si₀.₁O₁.₅₅", "formula": "Al44O76Si5", "method": "Quenched from the melt with the learned potential PET-MAD, which also gave the vibrations, and relaxed with its cell in r²SCAN (our DFT code). The gap with vibrations is from one snapshot, so its difference from the gap at rest is noisy. A gap is at Γ. It passes over one filled level for every 20 anions, and up to as many empty ones that are spread over fewer than ten atoms. Our DFT code is version 0.2.0, and VASP is version 6.6.1, in our patched build r10. PET-MAD gives forces in two ways, as the gradient of its energy and by a quicker direct prediction, which needn't agree with it. This cell was quenched with the gradient, and the glasses in the method's own check against measurements with the direct forces. The optical permittivity is from r²SCAN in VASP.", "check_against_measurements": {"summary": "This method failed its check, against internal photoemission from one group on 12 channels and photoemission from seven groups on silicon. Between channels, a change in the insulator's conduction edge over the channel's valence edge was 0.68 eV off (root mean square), where 0.5 was allowed and predicting no change gives 0.70. A change of insulator was 0.69 eV off for electrons, against 0.64, and 0.87 for holes, against 0.92. Without silica, both were about twice as far off as predicting no change. Against internal photoemission, the conduction edges of insulators other than silica lay 0.5 eV too low on silicon, on average, and 0.5 eV too high on germanium. Barriers for holes were 0.7 eV too high on average, and Al₂O₃'s and HfO₂'s on silicon 0.9 to 2.3 eV too high. Nine of the alloy channels weren't compared, SiGe among them. The channel's gap, which the barrier for electrons subtracts, is unchecked, as are the density, the permittivity and the bonds.", "properties": {}}, "caveats": ["By our own rule, a cell is partly crystallised if its cations' strongest Bragg peak is over half a perfect crystal's. Glassy ones have 0.15 to 0.4 of it, and some lie between.", "The hybrid's gaps of these glasses can miss those of real films by about 2 eV either way. Silica's is 9.9 eV against a measured 8.9 (Afanas'ev and Stesmans, 2000)."], "quench_ps": 13.8, "partly_crystallised": false, "density_g_cm3": 2.984, "optical_permittivity_zz": 2.671, "gap_ev": {"r2scan": 4.407, "hse06": 5.495, "dielectric_dependent_pbe0": 7.495, "dielectric_dependent_pbe0_with_vibrations": 7.166}, "cations": {"Al": {"anions_around": 4.477, "median_bond_angstrom": 1.81}, "Si": {"anions_around": 4.0, "median_bond_angstrom": 1.615}}, "largest_force_left_ev_angstrom": 0.026, "structure_from_learned_potential": {"lattice_angstrom": [[11.224, 0.0, 0.0], [0.0, 11.224, 0.0], [0.0, 0.0, 11.224]], "sites_fractional": [["O", 0.8708, 0.431, 0.4735], ["O", 0.632, 0.8608, 0.8706], ["Si", 0.5613, 0.7977, 0.9754], ["O", 0.2274, 0.6313, 0.5609], ["Al", 0.6161, 0.9978, 0.8018], ["O", 0.4611, 0.4882, 0.999], ["O", 0.7856, 0.9698, 0.1068], ["Al", 0.62, 0.5131, 0.956], ["Al", 0.9347, 0.4618, 0.6049], ["O", 0.3452, 0.4662, 0.1998], ["O", 0.064, 0.1926, 0.5206], ["O", 0.2018, 0.6209, 0.3075], ["Al", 0.1864, 0.5146, 0.1896], ["Al", 0.0809, 0.6857, 0.5523], ["O", 0.2969, 0.2933, 0.0215], ["Al", 0.3301, 0.4111, 0.9201], ["O", 0.3743, 0.4885, 0.4787], ["Si", 0.6517, 0.5876, 0.3116], ["O", 0.5585, 0.1485, 0.3102], ["Al", 0.9932, 0.1396, 0.3924], ["O", 0.4516, 0.6813, 0.6367], ["O", 0.6006, 0.6621, 0.9695], ["O", 0.4081, 0.8102, 0.9415], ["Al", 0.1111, 0.9768, 0.2201], ["O", 0.7402, 0.123, 0.4916], ["O", 0.0476, 0.6107, 0.1567], ["Al", 0.0372, 0.2708, 0.1998], ["O", 0.5343, 0.2988, 0.5127], ["O", 0.8098, 0.7444, 0.132], ["O", 0.3088, 0.8781, 0.5687], ["O", 0.1645, 0.9944, 0.0676], ["Al", 0.0816, 0.6234, 0.9922], ["Al", 0.8145, 0.727, 0.63], ["O", 0.6595, 0.4146, 0.8447], ["O", 0.8144, 0.8421, 0.527], ["O", 0.9188, 0.3955, 0.1593], ["Al", 0.7201, 0.0746, 0.0069], ["Al", 0.8538, 0.5861, 0.1216], ["O", 0.0711, 0.8375, 0.6043], ["O", 0.0801, 0.6036, 0.8213], ["Al", 0.0895, 0.738, 0.2719], ["O", 0.779, 0.0398, 0.8653], ["Al", 0.9163, 0.6217, 0.8106], ["O", 0.1644, 0.7619, 0.9996], ["O", 0.1242, 0.3782, 0.8736], ["O", 0.9664, 0.8991, 0.9378], ["Al", 0.4008, 0.1067, 0.3106], ["O", 0.9164, 0.0204, 0.6717], ["Al", 0.5811, 0.5875, 0.5955], ["O", 0.2293, 0.5521, 0.0165], ["Al", 0.9632, 0.8723, 0.4856], ["O", 0.5614, 0.8699, 0.5172], ["Al", 0.3093, 0.7061, 0.0162], ["Al", 0.191, 0.9206, 0.6619], ["O", 0.4969, 0.2702, 0.1074], ["O", 0.4991, 0.4707, 0.6699], ["O", 0.741, 0.4825, 0.0509], ["O", 0.6841, 0.0027, 0.6614], ["O", 0.9459, 0.6297, 0.6132], ["O", 0.2846, 0.497, 0.776], ["O", 0.0578, 0.135, 0.8305], ["Al", 0.0248, 0.141, 0.6772], ["Al", 0.7975, 0.3388, 0.7854], ["O", 0.9283, 0.2585, 0.3192], ["O", 0.312, 0.1439, 0.1835], ["O", 0.1891, 0.8697, 0.3081], ["Al", 0.3568, 0.5498, 0.6402], ["Al", 0.3097, 0.6245, 0.4194], ["O", 0.0872, 0.4426, 0.6429], ["O", 0.5666, 0.5166, 0.215], ["O", 0.0133, 0.8555, 0.1822], ["Al", 0.0305, 0.2571, 0.9141], ["Si", 0.4009, 0.3404, 0.4735], ["O", 0.7895, 0.5496, 0.2744], ["Al", 0.2268, 0.1405, 0.0477], ["Al", 0.3622, 0.9494, 0.8661], ["Al", 0.3107, 0.9018, 0.404], ["O", 0.4385, 0.3059, 0.8459], ["O", 0.8709, 0.4775, 0.7526], ["O", 0.4607, 0.9494, 0.745], ["O", 0.5771, 0.8655, 0.0991], ["Si", 0.4494, 0.5425, 0.1384], ["O", 0.4013, 0.6765, 0.1346], ["O", 0.8698, 0.775, 0.7712], ["Al", 0.4527, 0.8407, 0.6238], ["Al", 0.6981, 0.956, 0.4974], ["O", 0.923, 0.6148, 0.9711], ["Al", 0.7795, 0.1332, 0.6502], ["Al", 0.2205, 0.1603, 0.5309], ["O", 0.7002, 0.6399, 0.6685], ["O", 0.2915, 0.0689, 0.426], ["O", 0.4315, 0.9494, 0.3124], ["Al", 0.4537, 0.1997, 0.9681], ["O", 0.0182, 0.7359, 0.4136], ["O", 0.6985, 0.3223, 0.3123], ["O", 0.1777, 0.0711, 0.6515], ["O", 0.3061, 0.2846, 0.5654], ["O", 0.5764, 0.098, 0.9309], ["O", 0.1621, 0.3636, 0.2211], ["O", 0.8939, 0.2489, 0.6827], ["O", 0.8778, 0.302, 0.9203], ["Al", 0.555, 0.3439, 0.7448], ["Al", 0.64, 0.2241, 0.4254], ["Al", 0.8977, 0.8639, 0.0785], ["O", 0.0762, 0.215, 0.0554], ["Al", 0.3257, 0.3059, 0.1893], ["O", 0.6771, 0.2457, 0.7144], ["O", 0.395, 0.7505, 0.3963], ["O", 0.6236, 0.7265, 0.2839], ["O", 0.216, 0.9041, 0.8192], ["O", 0.7314, 0.2126, 0.0909], ["O", 0.9604, 0.9919, 0.3983], ["O", 0.0874, 0.1237, 0.2639], ["Al", 0.1217, 0.9056, 0.9484], ["Al", 0.6172, 0.2442, 0.1992], ["O", 0.6766, 0.9263, 0.3374], ["O", 0.3767, 0.2842, 0.3423], ["Al", 0.8795, 0.9346, 0.8036], ["Al", 0.8433, 0.3942, 0.3264], ["Al", 0.814, 0.3442, 0.0551], ["Al", 0.6992, 0.852, 0.1978], ["Si", 0.1366, 0.4765, 0.7709], ["Al", 0.5332, 0.8375, 0.3612], ["O", 0.615, 0.563, 0.4461], ["O", 0.3425, 0.0832, 0.9439]]}, "structure_after_r2scan": {"lattice_angstrom": [[11.476, 0.273, 0.084], [0.273, 10.904, -0.223], [0.084, -0.223, 11.322]], "sites_fractional": [["O", 0.8414, 0.4221, 0.5038], ["O", 0.6288, 0.8572, 0.8746], ["Si", 0.5606, 0.8057, 0.9827], ["O", 0.2281, 0.6412, 0.5788], ["Al", 0.621, 0.9923, 0.8012], ["O", 0.4709, 0.4878, 0.0053], ["O", 0.7865, 0.9619, 0.1034], ["Al", 0.6219, 0.5148, 0.9656], ["Al", 0.9334, 0.4687, 0.6099], ["O", 0.3416, 0.4722, 0.1995], ["O", 0.0564, 0.1988, 0.5117], ["O", 0.1959, 0.6192, 0.3439], ["Al", 0.19, 0.514, 0.2252], ["Al", 0.0816, 0.6938, 0.5532], ["O", 0.3021, 0.2991, 0.018], ["Al", 0.3407, 0.4186, 0.9202], ["O", 0.3757, 0.4895, 0.4875], ["Si", 0.6431, 0.5822, 0.3124], ["O", 0.5533, 0.1446, 0.3019], ["Al", 0.99, 0.1509, 0.3802], ["O", 0.4458, 0.6858, 0.6373], ["O", 0.6039, 0.6667, 0.9893], ["O", 0.4126, 0.8117, 0.9454], ["Al", 0.1173, 0.9771, 0.2066], ["O", 0.7316, 0.1157, 0.4891], ["O", 0.0907, 0.6171, 0.158], ["Al", 0.0381, 0.2832, 0.187], ["O", 0.5209, 0.2849, 0.5141], ["O", 0.8172, 0.737, 0.1476], ["O", 0.3088, 0.8926, 0.565], ["O", 0.1742, 0.9942, 0.0594], ["Al", 0.1008, 0.6165, 0.9937], ["Al", 0.8176, 0.7284, 0.6356], ["O", 0.6626, 0.4234, 0.845], ["O", 0.8136, 0.8386, 0.5279], ["O", 0.9336, 0.4064, 0.1282], ["Al", 0.7209, 0.068, 0.0048], ["Al", 0.8532, 0.5718, 0.1232], ["O", 0.0722, 0.8484, 0.6175], ["O", 0.0804, 0.5807, 0.8277], ["Al", 0.0953, 0.7478, 0.2816], ["O", 0.7805, 0.0334, 0.8622], ["Al", 0.9239, 0.6254, 0.8292], ["O", 0.1723, 0.7598, 0.9881], ["O", 0.1119, 0.3335, 0.8338], ["O", 0.9733, 0.8923, 0.9448], ["Al", 0.3967, 0.1091, 0.3064], ["O", 0.9103, 0.0143, 0.6467], ["Al", 0.5804, 0.5916, 0.5983], ["O", 0.2547, 0.5514, 0.9841], ["Al", 0.9548, 0.8978, 0.507], ["O", 0.5581, 0.8682, 0.5146], ["Al", 0.3156, 0.7049, 0.0105], ["Al", 0.1927, 0.9293, 0.6638], ["O", 0.493, 0.2692, 0.1119], ["O", 0.503, 0.4756, 0.6753], ["O", 0.7416, 0.4807, 0.0538], ["O", 0.6788, 0.004, 0.66], ["O", 0.9495, 0.6317, 0.6009], ["O", 0.2806, 0.4727, 0.7647], ["O", 0.0188, 0.0857, 0.8241], ["Al", 0.014, 0.1375, 0.6614], ["Al", 0.7982, 0.3446, 0.7831], ["O", 0.9301, 0.2835, 0.3112], ["O", 0.3124, 0.1433, 0.1784], ["O", 0.1953, 0.8738, 0.2993], ["Al", 0.3565, 0.5499, 0.6486], ["Al", 0.3118, 0.632, 0.4399], ["O", 0.0838, 0.4379, 0.6299], ["O", 0.5589, 0.5077, 0.2194], ["O", 0.0188, 0.857, 0.1816], ["Al", 0.021, 0.2305, 0.9009], ["Si", 0.3935, 0.337, 0.4749], ["O", 0.7813, 0.5346, 0.2809], ["Al", 0.2336, 0.1436, 0.0433], ["Al", 0.3668, 0.9452, 0.8632], ["Al", 0.3094, 0.9068, 0.3994], ["O", 0.4496, 0.3074, 0.8485], ["O", 0.8727, 0.4864, 0.7597], ["O", 0.4641, 0.9487, 0.7446], ["O", 0.5782, 0.8808, 0.1043], ["Si", 0.4463, 0.5458, 0.1428], ["O", 0.3932, 0.6834, 0.1381], ["O", 0.879, 0.7768, 0.7751], ["Al", 0.4494, 0.8468, 0.6185], ["Al", 0.6935, 0.9473, 0.4988], ["O", 0.9388, 0.6215, 0.988], ["Al", 0.7741, 0.1304, 0.6429], ["Al", 0.2091, 0.1693, 0.5274], ["O", 0.6973, 0.6513, 0.6617], ["O", 0.2819, 0.0768, 0.4177], ["O", 0.4304, 0.9491, 0.3126], ["Al", 0.4562, 0.2006, 0.9679], ["O", 0.024, 0.7583, 0.4217], ["O", 0.6906, 0.3137, 0.3224], ["O", 0.1684, 0.086, 0.652], ["O", 0.2959, 0.2894, 0.5617], ["O", 0.5817, 0.0995, 0.9312], ["O", 0.1655, 0.3599, 0.2233], ["O", 0.8915, 0.2445, 0.6829], ["O", 0.8731, 0.2901, 0.9137], ["Al", 0.5605, 0.3492, 0.75], ["Al", 0.6281, 0.2112, 0.4236], ["Al", 0.9039, 0.8508, 0.0816], ["O", 0.083, 0.2161, 0.04], ["Al", 0.3325, 0.3068, 0.1839], ["O", 0.6817, 0.2524, 0.7093], ["O", 0.3943, 0.7509, 0.3974], ["O", 0.6174, 0.7213, 0.2746], ["O", 0.2239, 0.9078, 0.8158], ["O", 0.731, 0.2136, 0.0924], ["O", 0.955, 0.0045, 0.4026], ["O", 0.0765, 0.1278, 0.2489], ["Al", 0.1249, 0.9047, 0.942], ["Al", 0.6137, 0.2447, 0.2002], ["O", 0.6733, 0.9212, 0.3402], ["O", 0.3733, 0.2872, 0.3398], ["Al", 0.9076, 0.9526, 0.8079], ["Al", 0.8194, 0.3925, 0.3583], ["Al", 0.8181, 0.3379, 0.052], ["Al", 0.6999, 0.8518, 0.1977], ["Si", 0.1365, 0.4516, 0.7588], ["Al", 0.5319, 0.8367, 0.3599], ["O", 0.6068, 0.5634, 0.4461], ["O", 0.3488, 0.0855, 0.9399]]}, "run_times": ["r²SCAN and HSE06 on the channel's crystal in our DFT code (8 atoms): 59 s on 16 vCPUs (AMD EPYC).", "melt and quench of the insulator on the channel with PET-MAD, 10 runs (314 atoms): 1,057 to 1,584 s each on 16 vCPUs (AMD EPYC, Intel Xeon).", "r²SCAN relaxation of the stack in our DFT code, 10 runs (314 atoms): 298 to 627 s each on 16 vCPUs (AMD EPYC, Intel Xeon).", "melt, quench and vibrations of the glass with PET-MAD, on its energy's gradient, 6 runs (125 atoms): 4,463 to 4,611 s each on 4 vCPUs (AMD EPYC).", "r²SCAN relaxation of the glass in our DFT code, 6 runs (125 atoms): 143 to 1,448 s each on 16 vCPUs (AMD EPYC, Intel Xeon).", "levels of the glass in our DFT code, once with HSE06 and twice with dielectric-dependent PBE0, 6 runs (125 atoms): 157 to 767 s each on 16 vCPUs (AMD EPYC, Intel Xeon)."]}